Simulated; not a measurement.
{"material": "LaPd₃ on Si(001)", "family": "metallic compounds on silicon and germanium", "design": {"semiconductor": "Si", "face": "(001)", "contact": "LaPd3"}, "name": "LaPd₃ on Si(001)", "semiconductor": "Si", "semiconductor_face": "(001)", "contact": "LaPd3", "contact_structure": "relaxed from COD 1523422", "contact_space_group": "Pm-3m", "spin": "none, so any magnetic order is left out", "terminating_element": null, "segregated_element": null, "method": "Periodic cells of alternating semiconductor and contact, each with two interfaces and its own orientation of the contact, which takes the strain. The learned potential PET-MAD chose each cell's endings and arrangement. Our DFT code then relaxed all but the semiconductor's middle in r²SCAN (PAW, 480 eV). A barrier joins r²SCAN's Fermi level to the bulk's HSE06 band edges through the electrostatic potential in that middle, with spin–orbit coupling in the valence edge. It and the interface energy are means of the cell's two interfaces. The interface energy is against the bulk semiconductor and the strained contact, whose strain energy is the learned potential's, at the chemical potentials given, and against the pure element for any added atoms. A relaxation has settled once its forces are under 0.12 eV/Å and the next step promises under 0.03 eV, or once they are under 0.35 eV/Å and two steps have gained under 0.03 eV.", "check_against_measurements": {"summary": "This method failed its comparison with measurements on such contacts. Against published barriers of 12 compound contacts on Si and Ge, half of them sputtered nitrides and most with one reading, it was 0.30 eV off (root mean square). The difference between two contacts was 0.36 eV off, which is worse than the 0.26 eV of predicting none, and had the right sign in only 7 of 18 pairs that differ by 0.2 eV or more. Three of the nitrides, including the worst miss, had an amorphous layer at the interface, which the calculation lacks, but it fails without them too. SiGe and interface energies are unchecked. So these values are this method's, and aren't known to be a real contact's.", "properties": {}}, "notes": ["every interface is clean and at 0 K; the search lets the outer 3 to 4 Å of each crystal mix, which for a reactive metal can take up most or all of the contact, as that may be only 11 Å thick", "the search is short and can miss the lowest arrangement, and the barriers have no image lowering or band bending", "the k-mesh is shifted to leave out the zone's centre, so states at a band's very edge aren't sampled; a negative barrier means that the Fermi level lies in the band, and its size is rough", "VASP supplied the band edges' small steps from the k-mesh to the true extrema, and the spin–orbit shift"], "caution": "Some of these results are doubtful; see the notes after them.", "electron_barrier_eV": 0.4, "hole_barrier_eV": 0.72, "hse06_band_gap_eV": 1.12, "interface_energy_J_per_m2": -0.45, "values_are": "means over the cells", "cells_without_a_result": 0, "barrier_standard_error_eV": 0.14, "barrier_standard_error_is": "from the 0.14 eV by which such a contact's cells usually scatter", "chemical_potentials_against_the_elements_eV": {"Si": 0.0, "La": -1.66, "Pd": -0.55}, "cells": [{"contact_face": "(100)", "contact_strains_percent": [2.4, 2.4], "area_angstrom2": 74.0, "formula": "La14Pd44Si85", "electron_barrier_eV": 0.4, "hole_barrier_eV": 0.72, "interface_energy_J_per_m2": -0.45, "rough_electron_barriers_at_the_semiconductors_upper_and_lower_faces_from_the_field_in_its_middle_eV": [0.3, 0.5], "depth_of_the_deepest_atom_whose_bonding_differs_from_the_bulks_angstrom": 5.4, "k_mesh": [4, 4, 1], "largest_force_eV_per_angstrom": 0.104, "relaxation_settled": true, "thickest_mixed_layer_angstrom": 3.4, "contact_atoms": 58, "contact_atoms_over_3.6_angstrom_from_the_semiconductors": 24, "structure_from_the_learned_potential": {"lattice_angstrom": [[3.846, 7.693, 0.0], [-7.693, 3.846, 0.0], [-2.558, -2.801, 37.17]], "species": ["Pd", "Pd", "Pd", "Pd", "La", "La", "La", "La", "Si", "Si", "Si", "Si", "Pd", "Pd", "Pd", "Si", "Pd", "Pd", "Pd", "Pd", "La", "Si", "Si", "Si", "Si", "Pd", "Si", "Si", "Si", "Si", "Si", "Si", "Si", "Si", "Si", "Si", "Si", "Si", "Si", "Si", "Si", "Si", "Si", "Si", "Si", "Si", "Si", "Si", "Si", "Si", "Si", "Si", "Si", "Si", "Si", "Si", "Si", "Si", "Si", "Si", "Si", "Si", "Si", "Si", "Si", "Si", "Si", "Si", "Si", "Si", "Si", "Si", "Si", "Si", "Si", "Si", "Si", "Si", "Si", "Si", "Si", "Si", "Si", "Si", "Si", "Si", "Si", "Si", "Si", "Si", "Si", "Si", "La", "Si", "Si", "Si", "Si", "Si", "Si", "Pd", "Pd", "Pd", "Pd", "Pd", "Pd", "Pd", "Pd", "Si", "Si", "Si", "Si", "La", "La", "La", "La", "Pd", "Pd", "Pd", "Pd", "Pd", "Pd", "Pd", "Pd", "Pd", "Pd", "Pd", "Pd", "Pd", "Pd", "Pd", "Pd", "La", "La", "La", "La", "Pd", "Pd", "Pd", "Pd", "Pd", "Pd", "Pd", "Pd"], "cartesian_positions_angstrom": [[0.974, 4.665, -14.307], [-2.892, 6.593, -14.24], [-4.82, 2.75, -14.212], [-0.948, 0.827, -14.168], [-3.882, 9.473, -13.816], [-1.903, 3.743, -13.724], [0.002, 7.563, -13.663], [-5.745, 5.628, -13.485], [0.983, 4.683, -11.972], [-2.744, 6.631, -11.884], [-4.695, 2.82, -11.853], [-0.928, 0.769, -11.814], [-2.472, 8.893, -11.118], [-2.534, 2.372, -11.008], [-1.116, 5.112, -11.012], [2.867, 6.156, -10.86], [-4.861, 7.471, -10.853], [0.237, 2.609, -10.52], [-3.882, 4.86, -10.532], [-6.558, 3.851, -10.601], [0.089, 7.625, -9.791], [-5.647, 5.704, -9.128], [-1.489, 2.061, -8.882], [-2.205, 5.589, -8.878], [-2.74, 9.588, -8.797], [0.19, 4.686, -8.58], [2.471, 5.788, -8.581], [-5.827, 3.829, -7.611], [-2.038, 7.621, -7.57], [-5.652, 7.48, -7.505], [-1.967, 3.798, -7.4], [2.057, 7.829, -7.454], [-0.01, 7.707, -6.216], [-3.935, 3.816, -6.135], [-3.825, 7.671, -6.078], [-7.624, 3.882, -6.081], [0.037, 3.858, -6.124], [0.0, 9.616, -4.76], [-3.846, 5.77, -4.76], [-3.846, 9.616, -4.76], [0.0, 1.923, -4.76], [0.0, 5.77, -4.76], [1.923, 5.77, -3.4], [-1.923, 1.923, -3.4], [-1.923, 5.77, -3.4], [-1.923, 9.616, -3.4], [-5.77, 5.77, -3.4], [1.923, 7.693, -2.04], [-1.923, 3.846, -2.04], [-1.923, 7.693, -2.04], [-5.77, 3.846, -2.04], [-5.77, 7.693, -2.04], [-3.846, 7.693, -0.68], [-7.693, 3.846, -0.68], [0.0, 3.846, -0.68], [0.0, 7.693, -0.68], [-3.846, 3.846, -0.68], [-3.846, 9.616, 0.68], [0.0, 1.923, 0.68], [0.0, 5.77, 0.68], [0.0, 9.616, 0.68], [-3.846, 5.77, 0.68], [-1.923, 5.77, 2.04], [-1.923, 9.616, 2.04], [-5.77, 5.77, 2.04], [1.923, 5.77, 2.04], [-1.923, 1.923, 2.04], [-1.923, 7.693, 3.4], [-5.77, 3.846, 3.4], [-5.77, 7.693, 3.4], [1.923, 7.693, 3.4], [-1.923, 3.846, 3.4], [0.0, 3.846, 4.76], [0.0, 7.693, 4.76], [-3.846, 3.846, 4.76], [-3.846, 7.693, 4.76], [-3.846, 11.539, 4.76], [-0.022, 5.765, 6.177], [0.048, 9.617, 6.112], [-3.844, 5.762, 6.11], [-3.828, 9.6, 6.095], [-0.022, 1.948, 6.122], [1.974, 5.784, 7.484], [-5.776, 5.711, 7.433], [-1.893, 9.611, 7.409], [-1.985, 5.841, 7.566], [-1.91, 1.929, 7.545], [-5.524, 7.563, 8.802], [-6.086, 3.79, 8.736], [-2.228, 3.857, 8.88], [-1.845, 7.85, 8.946], [1.978, 7.732, 8.919], [0.109, 5.561, 9.763], [-3.779, 8.529, 10.063], [-4.239, 3.828, 10.034], [-3.868, 10.941, 10.359], [-0.578, 8.211, 10.981], [-2.106, 4.17, 11.341], [-5.884, 6.937, 11.124], [1.784, 7.932, 11.416], [-2.451, 9.295, 12.095], [-3.698, 2.536, 11.986], [-7.138, 5.047, 12.014], [-1.73, 6.404, 12.202], [-4.292, 5.324, 11.917], [-5.191, 9.067, 12.042], [-0.013, 4.027, 12.472], [-1.495, 2.041, 13.032], [-5.54, 3.664, 13.184], [0.553, 6.337, 12.953], [-3.687, 7.465, 13.122], [-0.667, 8.65, 14.825], [-4.485, 10.621, 14.794], [-2.603, 4.707, 14.828], [-6.313, 6.617, 14.864], [-5.459, 3.786, 15.504], [0.313, 5.738, 15.222], [-1.589, 1.906, 15.38], [-3.53, 7.651, 15.437], [-1.562, 6.668, 17.084], [-5.494, 8.648, 17.075], [-3.499, 2.806, 17.147], [-7.408, 4.778, 17.148], [-4.462, 5.719, 17.158], [-0.592, 3.845, 17.07], [-2.577, 9.541, 17.152], [1.264, 7.629, 17.063], [-3.524, 7.639, 19.163], [0.328, 5.726, 19.153], [-5.447, 3.789, 19.147], [-1.599, 1.87, 19.17], [-2.536, 4.759, 19.139], [-6.407, 6.694, 19.162], [-0.638, 8.587, 19.179], [-4.5, 10.516, 19.153], [-1.59, 6.668, 21.228], [-5.436, 8.635, 21.223], [-3.524, 2.86, 21.186], [-7.361, 4.702, 21.181], [-4.456, 5.71, 21.193], [-0.64, 3.844, 21.193], [-2.584, 9.566, 21.223], [1.302, 7.597, 21.224]]}, "structure_relaxed_in_r2scan": {"lattice_angstrom": [[3.846, 7.693, 0.0], [-7.693, 3.846, 0.0], [-2.547, -2.79, 37.161]], "species": ["Pd", "Pd", "Pd", "Pd", "La", "La", "La", "La", "Si", "Si", "Si", "Si", "Pd", "Pd", "Pd", "Si", "Pd", "Pd", "Pd", "Pd", "La", "Si", "Si", "Si", "Si", "Pd", "Si", "Si", "Si", "Si", "Si", "Si", "Si", "Si", "Si", "Si", "Si", "Si", "Si", "Si", "Si", "Si", "Si", "Si", "Si", "Si", "Si", "Si", "Si", "Si", "Si", "Si", "Si", "Si", "Si", "Si", "Si", "Si", "Si", "Si", "Si", "Si", "Si", "Si", "Si", "Si", "Si", "Si", "Si", "Si", "Si", "Si", "Si", "Si", "Si", "Si", "Si", "Si", "Si", "Si", "Si", "Si", "Si", "Si", "Si", "Si", "Si", "Si", "Si", "Si", "Si", "Si", "La", "Si", "Si", "Si", "Si", "Si", "Si", "Pd", "Pd", "Pd", "Pd", "Pd", "Pd", "Pd", "Pd", "Si", "Si", "Si", "Si", "La", "La", "La", "La", "Pd", "Pd", "Pd", "Pd", "Pd", "Pd", "Pd", "Pd", "Pd", "Pd", "Pd", "Pd", "Pd", "Pd", "Pd", "Pd", "La", "La", "La", "La", "Pd", "Pd", "Pd", "Pd", "Pd", "Pd", "Pd", "Pd"], "cartesian_positions_angstrom": [[0.964, 4.654, -14.328], [-2.905, 6.574, -14.201], [-4.826, 2.743, -14.194], [-0.96, 0.824, -14.176], [-3.899, 9.453, -13.836], [-1.921, 3.742, -13.726], [-0.003, 7.55, -13.597], [-5.77, 5.617, -13.494], [0.989, 4.65, -11.998], [-2.764, 6.645, -11.861], [-4.733, 2.799, -11.852], [-0.931, 0.784, -11.846], [-2.533, 8.903, -11.115], [-2.555, 2.337, -11.025], [-1.093, 5.151, -11.014], [2.806, 6.178, -10.906], [-4.888, 7.439, -10.778], [0.208, 2.632, -10.499], [-3.869, 4.82, -10.495], [-6.608, 3.864, -10.645], [0.031, 7.685, -9.78], [-5.664, 5.672, -9.11], [-1.481, 2.095, -8.887], [-2.204, 5.577, -8.882], [-2.718, 9.596, -8.782], [0.25, 4.718, -8.611], [2.522, 5.798, -8.607], [-5.791, 3.818, -7.587], [-2.045, 7.611, -7.556], [-5.666, 7.467, -7.504], [-1.95, 3.811, -7.38], [2.06, 7.834, -7.472], [-0.007, 7.704, -6.206], [-3.913, 3.821, -6.117], [-3.842, 7.672, -6.08], [-7.615, 3.883, -6.089], [0.05, 3.856, -6.116], [0.0, 9.616, -4.76], [-3.846, 5.77, -4.76], [-3.846, 9.616, -4.76], [0.0, 1.923, -4.76], [0.0, 5.77, -4.76], [1.923, 5.77, -3.4], [-1.923, 1.923, -3.4], [-1.923, 5.77, -3.4], [-1.923, 9.616, -3.4], [-5.77, 5.77, -3.4], [1.923, 7.693, -2.04], [-1.923, 3.846, -2.04], [-1.923, 7.693, -2.04], [-5.77, 3.846, -2.04], [-5.77, 7.693, -2.04], [-3.846, 7.693, -0.68], [-7.693, 3.846, -0.68], [0.0, 3.846, -0.68], [0.0, 7.693, -0.68], [-3.846, 3.846, -0.68], [-3.846, 9.616, 0.68], [0.0, 1.923, 0.68], [0.0, 5.77, 0.68], [0.0, 9.616, 0.68], [-3.846, 5.77, 0.68], [-1.923, 5.77, 2.04], [-1.923, 9.616, 2.04], [-5.77, 5.77, 2.04], [1.923, 5.77, 2.04], [-1.923, 1.923, 2.04], [-1.923, 7.693, 3.4], [-5.77, 3.846, 3.4], [-5.77, 7.693, 3.4], [1.923, 7.693, 3.4], [-1.923, 3.846, 3.4], [0.0, 3.846, 4.76], [0.0, 7.693, 4.76], [-3.846, 3.846, 4.76], [-3.846, 7.693, 4.76], [-3.846, 11.539, 4.76], [-0.008, 5.776, 6.164], [0.053, 9.622, 6.107], [-3.831, 5.765, 6.103], [-3.824, 9.592, 6.109], [-0.013, 1.947, 6.112], [1.974, 5.785, 7.487], [-5.758, 5.722, 7.41], [-1.881, 9.601, 7.418], [-1.973, 5.856, 7.555], [-1.902, 1.936, 7.526], [-5.501, 7.55, 8.819], [-6.048, 3.808, 8.711], [-2.21, 3.857, 8.874], [-1.866, 7.855, 8.981], [1.887, 7.743, 8.889], [0.114, 5.553, 9.821], [-3.799, 8.644, 10.062], [-4.21, 3.911, 10.01], [-3.905, 11.03, 10.23], [-0.684, 8.189, 11.111], [-2.117, 4.103, 11.33], [-5.924, 6.873, 11.121], [1.714, 7.906, 11.403], [-2.551, 9.469, 12.075], [-3.746, 2.54, 12.001], [-7.154, 4.973, 12.009], [-1.707, 6.302, 12.27], [-4.284, 5.341, 11.915], [-5.223, 8.979, 12.07], [-0.038, 3.931, 12.471], [-1.527, 1.981, 13.045], [-5.473, 3.716, 13.265], [0.567, 6.258, 12.987], [-3.619, 7.483, 13.091], [-0.65, 8.626, 14.8], [-4.491, 10.588, 14.852], [-2.588, 4.695, 14.867], [-6.305, 6.618, 14.899], [-5.455, 3.786, 15.558], [0.32, 5.716, 15.258], [-1.589, 1.872, 15.38], [-3.519, 7.641, 15.41], [-1.566, 6.67, 17.091], [-5.477, 8.625, 17.092], [-3.478, 2.799, 17.151], [-7.418, 4.786, 17.167], [-4.458, 5.75, 17.168], [-0.602, 3.826, 17.086], [-2.577, 9.515, 17.147], [1.26, 7.619, 17.092], [-3.522, 7.634, 19.187], [0.324, 5.723, 19.158], [-5.446, 3.795, 19.141], [-1.593, 1.881, 19.193], [-2.545, 4.762, 19.151], [-6.406, 6.7, 19.184], [-0.634, 8.591, 19.182], [-4.495, 10.513, 19.157], [-1.597, 6.669, 21.232], [-5.432, 8.638, 21.225], [-3.54, 2.864, 21.191], [-7.349, 4.693, 21.178], [-4.458, 5.696, 21.209], [-0.65, 3.862, 21.194], [-2.58, 9.562, 21.224], [1.297, 7.598, 21.216]]}}], "notes_on_the_results": {"notes": ["the chemical potentials given are in the middle of the range that the two crystals allow; the search could add or remove atoms at those, as if from a reservoir, and the interface energy includes what that gained; had the two crystals been their only source, with pure elements left over, the same cells would give about −0.3 J/m², or less if those elements reacted in turn", "in its cell the two crystals have mixed, so the interface isn't abrupt: the barrier there is that of the mixed layer found, and not of the contact's own crystal and face, and the interface energy includes the heat of that reaction, as far as this thin cell and short search let it go"]}, "run_times": ["structure search with the learned potential PET-MAD (143 atoms): 684 s on 16 vCPUs (AMD EPYC).", "r²SCAN relaxation in our DFT code (143 atoms): 113 s on 16 vCPUs (Intel Xeon).", "r²SCAN single point in our DFT code (143 atoms): 894 s on 16 vCPUs (AMD EPYC)."]}